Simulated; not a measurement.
{"formula": "AuAsO4", "space_group": "C2/c", "property": "a calculation that gave no result", "of": {"calculation": "band gap's change with temperature"}, "method": {"name": "the non-adiabatic theory of Allen, Heine and Cardona, with r²SCAN's electrons and harmonic phonons from displaced atoms in a supercell", "program": "VASP 6.6.1, and our DFT code for the ground state and the response to a field"}, "notes": ["The remaining notes are on the crystal's structure and ground state.", "In our tests on compounds of Rh, Ir, Pd, Pt or Au with oxygen or a halogen, the gap in r²SCAN was typically 30 to 50% narrower than HSE06's, which may itself be too wide."], "structure": {"cell": {"a": 8.031, "b": 5.879, "c": 7.849, "beta": 96.33}, "sites": [["Au", "4c", 0.25, 0.25, 0], ["As", "4e", 0, 0.0658, 0.25], ["O", "8f", 0.0212, 0.2291, 0.0743], ["O", "8f", 0.1808, 0.0861, 0.7826]], "relaxed_in": "r²SCAN", "starting_structure": "a calculated one from the Materials Project"}, "ground_state": {"method": "r²SCAN", "program": "our DFT code", "energy_above_hull_meV_per_atom": 0, "magnetic_order": "none"}, "notes_on_the_results": {"notes": ["In r²SCAN it has an imaginary phonon, of 2i meV, away from Γ, so there are no harmonic vibrations to average over. So soft a mode depends on the functional and the meshes, and needn't mean that the crystal distorts. That phonon's wave vector is (0.5, 0.5, 0), in the reciprocal axes of the cell that is given. In a first supercell, of 48 atoms, a phonon branch came out imaginary or nearly so between the calculated wave vectors, so the run was repeated in one of 96 atoms, whose result this is. In the first supercell the gap's shifts at a fixed lattice, at 0 and 300 K, were −479 and −655 meV, with a slope of −0.949 meV/K, and may be far off."]}, "run_times": {"this_calculation": ["Our DFT code, r²SCAN single point, 5 runs (12 atoms): from 12 s (96 k-points) to 24 s (240 k-points) on 4 vCPUs (AMD EPYC), summing to 1.7 min.", "Our DFT code, r²SCAN DFPT permittivity and Born charges with their ground state (12 atoms, 96 k-points, further k-points of its own for the field's response): 17 s on 16 vCPUs (AMD EPYC).", "The learned potential PET-OMAD, relaxation, and quasi-harmonic phonons in supercells (12-atom unit cell): 2.1 min on 4 vCPUs (AMD EPYC).", "Our DFT code, r²SCAN single point with band energies, 4 runs (12 atoms, 48 k-points, bands at 56 k-points): 15 to 16 s each on 4 vCPUs (AMD EPYC), summing to 61 s.", "The learned potential PET-MAD, relaxation, and quasi-harmonic phonons in supercells (12-atom unit cell): 3.8 min on 4 vCPUs (AMD EPYC)."]}}